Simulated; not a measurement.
{"formula": "CsFeF4", "space_group": "P4/nmm", "property": "lattice thermal conductivity", "of": {"temperature_K": 300}, "method": {"name": "the phonons' Boltzmann equation by relaxation times, with three-phonon and isotope scattering but none by spins, and wave-like tunnelling between branches, on forces from r²SCAN+U", "program": "The DFT code and phono3py 4.13, with our own scripts for the force constants", "known_error": "In our tests near 300 K, some in PBEsol, crystals that were too anharmonic for this method or had imaginary modes came out at 0.3 to 4 times the measured value."}, "notes": ["The crystal is taken as perfectly ordered, and any mixing of its elements on one kind of site, as in a solid solution, would usually lower the conductivity, and greatly if their masses differ widely.", "The forces are those of the antiferromagnetic state that was calculated, at 0 K. Heat that the spins carry is left out, and so is their scattering of phonons. That scattering would lower the lattice's part, above all where the spins are disordered. In our test at 300 K, MnF₂, MnO and MnTe, and NiO and Fe₂O₃ with a U, came out at 0.7 to 1.4 times their measured conductivities, but Cr₂O₃ at 3.4 times.", "An element's sites are numbered in the order in which the structure lists them.", "The remaining notes are on the crystal's structure and ground state.", "In our tests on five chlorides and bromides, the gap in r²SCAN with a U was up to 1.5 eV too narrow. We have tested no fluoride, whose gap may be several eV too narrow.", "r²SCAN+U can choose the wrong magnetic order, or give one to a crystal that really has none."], "caution": "Some of these results are doubtful; see the notes after them.", "values": {"conductivity_W_per_m_K": null}, "structure": {"origin_choice": 2, "cell": {"a": 7.827, "c": 6.523}, "sites": [["Cs", "2a", 0.75, 0.25, 0], ["Cs", "2c", 0.25, 0.25, 0.0533], ["Fe", "4e", 0, 0, 0.5], ["F", "8i", 0.25, 0.5024, 0.4567], ["F", "8j", 0.0274, 0.0274, 0.7842]], "relaxed_in": "r²SCAN+U (U = 2.5 eV on Fe)", "starting_structure": "a calculated one from the Materials Project"}, "ground_state": {"method": "r²SCAN+U", "program": "dft", "energy_above_hull_meV_per_atom": 0, "magnetic_order": "antiferromagnetic"}, "notes_on_the_results": {"notes": ["The conductivity isn't settled, since the fitted force constants give imaginary phonons, among them one of 21i cm⁻¹ at Γ, moving the atoms mostly perpendicular to c, with 91% of its kinetic energy on F (87% on F1), so the crystal may be unstable at 0 K in this method, though the error from the fit or the k-points can be as large in a soft mode.", "With the imaginary modes simply left out, phono3py gives 1.6 W/(m K) at 300 K, as a mean over directions, with principal values from 0.71 to 2.0. That is by relaxation times and tunnelling, and without four-phonon scattering. It may be far off, and counts as no value. In our test in DFT, five real crystals with modes of up to 110i cm⁻¹ came out at 0.3 to 1.9 times their measured conductivities.", "Its harmonic spectrum, by frozen waves, leaves it unsettled whether any mode is imaginary. The lowest came out at 13i cm⁻¹ at Γ."]}, "run_times": {"this_property": ["Drawing of randomly displaced supercells: 3 s on 4 vCPUs (AMD EPYC).", "r²SCAN+U single point, 34 runs (spin-polarised): from 28 s (144 atoms, 2 k-points) to 1.7 min (240 atoms, 2 k-points) on 16 vCPUs, summing to 35 min.", "PBEsol+U single point (48 atoms, 18 k-points, spin-polarised): 22 s on 4 vCPUs (AMD EPYC).", "PBEsol+U single point (48 atoms, 75 k-points, spin-polarised): 20 s on 16 vCPUs (AMD EPYC).", "PBEsol+U relaxation (48 atoms, 18 k-points, spin-polarised, 5 steps): 19 s on 16 vCPUs (AMD EPYC).", "PBEsol+U single point with band energies, 2 runs (48 atoms, 75 k-points, spin-polarised): 28 s (bands at 6 k-points) and 38 s (bands at 16 k-points) on 16 vCPUs (AMD EPYC).", "PBEsol+U DFPT permittivity and Born charges with their ground state (48 atoms, 36 k-points, further k-points of its own for the field's response, spin-polarised): 1.8 min on 16 vCPUs (AMD EPYC).", "phono3py, harmonic phonons, after a fit of force constants to given forces (24 atoms, 343 q-points): 65 s on 16 vCPUs (AMD EPYC).", "phono3py, phonon Boltzmann transport by relaxation times with three-phonon scattering, after a fit of force constants to given forces (24 atoms, 343 q-points): 3.1 min on 16 vCPUs (AMD EPYC).", "Together these used 12 vCPU-hours."]}}